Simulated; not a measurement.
{"formula": "MoF5", "space_group": "C2/m", "property": "lattice thermal conductivity", "of": {"temperature_K": 300}, "method": {"name": "the phonons' Boltzmann equation with three-phonon, four-phonon and isotope scattering but none by spins, and wave-like tunnelling between branches, on forces from r²SCAN+U+rVV10", "program": "The DFT code, phono3py 4.13 and FourPhonon 1.3, with our own scripts for the force constants", "known_error": "In our tests near 300 K, some in PBEsol, crystals that were too anharmonic for this method or had imaginary modes came out at 0.3 to 4 times the measured value."}, "notes": ["The forces are those of the ferrimagnetic state that was calculated, at 0 K. Heat that the spins carry is left out, and so is their scattering of phonons. That scattering would lower the lattice's part, above all where the spins are disordered. In our test at 300 K, MnF₂, MnO and MnTe, and NiO and Fe₂O₃ with a U, came out at 0.7 to 1.4 times their measured conductivities, but Cr₂O₃ at 3.4 times.", "An element's sites are numbered in the order in which the structure lists them.", "Wavevectors q are in the reciprocal axes of the conventional cell.", "The remaining notes are on the crystal's structure and ground state.", "r²SCAN+U+rVV10 can choose the wrong magnetic order, or give one to a crystal that really has none.", "A U can give moments to a compound with one d electron that really has none, as it does the metal SrVO₃, and VO₂, whose ions really pair."], "caution": "Some of these results are doubtful; see the notes after them.", "values": {"conductivity_W_per_m_K": null}, "structure": {"cell": {"a": 9.359, "b": 14.082, "c": 4.917, "beta": 98.99}, "sites": [["Mo", "4g", 0, 0.207, 0], ["Mo", "4i", 0.2605, 0, 0.7447], ["F", "4i", 0.1286, 0, 0.4309], ["F", "4i", 0.3427, 0, 0.1045], ["F", "8j", 0.1118, 0.1879, 0.332], ["F", "8j", 0.118, 0.2967, 0.8776], ["F", "8j", 0.1275, 0.1025, 0.8697], ["F", "8j", 0.1249, 0.4058, 0.3631]], "relaxed_in": "r²SCAN+U+rVV10 (U = 2.7 eV on Mo)", "starting_structure": "a calculated one from the Materials Project"}, "ground_state": {"method": "r²SCAN+U+rVV10", "program": "dft", "energy_above_hull_meV_per_atom": 0, "magnetic_order": "ferrimagnetic"}, "notes_on_the_results": {"notes": ["The conductivity isn't settled, since at 300 K the calculated widths of its phonons are on average 11.1% of their frequencies, and we trust this perturbation theory only up to 8%. Without four-phonon scattering, whose calculated rates are unsure once they are so high, the mean width would be 5.3%. The fitted force constants give no imaginary phonon.", "Much of the heat would pass by tunnelling between modes, which this method overestimates in a crystal of weakly bound layers, chains or molecules. The solution itself came to 0.68 W/(m K), as a mean over directions. That and the figures below may be far off, and count as no values. In our tests, crystals that were too anharmonic mostly came out at 0.4 to 0.9 times their measured conductivities, but CuI at 4 times. The force constants were fitted to the forces in 70 randomly displaced supercells, with Born charges found by perturbation theory with PBEsol+U, on the crystal as relaxed in that, with a U of 4.38 eV on Mo.", "By direction, the solution came to 0.68 W/(m K) along a, 0.72 along b and 0.67 along c, and its principal values are 0.60, 0.72 and 0.73. The lowest lies 39° from the normal to a and b. The lowest isn't settled, since much of it is tunnelling between modes, which this method overestimates across weakly bound layers or chains. The middle principal value, 0.72, may be too high, since 65% of it is tunnelling between modes, which this method overestimates across weakly bound chains or molecules.", "The heat capacity is 2.50 MJ/(m³ K). In displacements as large as classical thermal motion's, the cubic forces are 19% of the harmonic ones. The strongest bonds set that figure, which says little of a loosely held atom. Over all the modes, most of which carry little heat, the phonons' widths are on average 11.1% of their frequencies, and would be 5.3% without four-phonon scattering. Four-phonon collisions make 33% of the scattering of those that carry the heat.", "Half of the heat is carried by phonons below 33 cm⁻¹, and nine tenths below 514, in a spectrum that reaches 787 and whose widest gap runs from 296 to 476. Half is carried by free paths of over 4.0 nm, in modes that hold 0.79% of the heat capacity. Half is carried by phonons that are faster than 1.7 km/s, and half by those that live longer than 2.4 ps. These medians follow whichever modes still carry the heat, so more scattering can raise them.", "By frequency, in steps of 100 cm⁻¹ from zero, the shares of the heat are 78, 6, 5, 0, 0, 5 and 1%, with 4% above 700. By branch, counted from the lowest at each wavevector, the first 6 carry 20, 27, 24, 1, 1 and 1%, and the other 66 together 25%.", "These are the 8 modes with the largest shares of the heat on this mesh of 270 wavevectors, each with its number of equivalent wavevectors, its frequency, speed and lifetime, and their joint share: branch 3 at q = (1/5, 0, 0), ×2, 23 cm⁻¹, 3.1 km/s, 6.0 ps, 3.2%; branch 2 at q = (1/5, 1/3, 0), ×4, 22 cm⁻¹, 2.1 km/s, 6.4 ps, 2.8%; branch 3 at q = (0, 0, 1/9), ×2, 21 cm⁻¹, 2.8 km/s, 5.4 ps, 2.7%; branch 2 at q = (1/5, 0, 0), ×2, 16 cm⁻¹, 2.1 km/s, 9.2 ps, 2.4%; branch 3 at q = (0, 1/3, 1/9), ×4, 31 cm⁻¹, 2.6 km/s, 3.4 ps, 2.4%; branch 3 at q = (0, 1/3, 0), ×2, 24 cm⁻¹, 2.9 km/s, 3.8 ps, 2.1%; branch 2 at q = (0, 1/3, 1/9), ×4, 21 cm⁻¹, 1.9 km/s, 5.2 ps, 2.1%; branch 2 at q = (0, 0, 1/9), ×2, 15 cm⁻¹, 1.9 km/s, 9.0 ps, 2.0%. The modes nearest Γ also stand for the longer waves that the mesh misses, so their shares, and those of the lowest frequencies, depend on the mesh. The four-phonon rates are sampled at random, so the lifetime and share of a mode that is scattered mostly that way can be far off.", "It would be 34% higher without four-phonon scattering, the same with one isotope of each element, and the same by relaxation times. Tunnelling between modes gives 58% of it, or 0.39 W/(m K), which is left out of the shares of the heat above. Our own correction for the longest sound waves, which phono3py's mesh samples poorly, gives 7% of the conductivity. In grains of 100 nm, whose walls scatter every phonon, it is 0.66 W/(m K), or 97% as much. That includes 0.39 W/(m K) of tunnelling, which was calculated again with the walls' scattering added to the modes' widths. Of the heat in those grains, tunnelling aside, half is carried below 34 cm⁻¹ and nine tenths below 524, and the lowest three branches carry 69%. Tunnelling isn't calculated again for the mean values without four-phonon scattering and with one isotope of each element, but is held at 0.39 W/(m K).", "By the fitted force constants, the lowest optical mode at Γ is 47 cm⁻¹, with 82% of its kinetic energy on F (42% on F6 and 21% on F5) and 18% on Mo; and the lowest mode of the waves that double the cell, at q = (1/2, 1/2, 0), is 24 cm⁻¹, moving the atoms mostly along c, with 50% of its kinetic energy on F (12% on F3 and 12% on F5) and 50% on Mo (27% on Mo1 and 22% on Mo2). Under 40 cm⁻¹ the fit can be off by tens of cm⁻¹, and can hide a weak instability. A mode can be low because its atoms are heavy, so these shares needn't show which atom is held most loosely.", "At 300 K its phonons are strongly damped. Heat then also shifts their frequencies, which is left out, and can change the value by a third or more.", "A separate calculation of its harmonic spectrum, by frozen waves, found no imaginary mode at its own wavevectors.", "The remaining notes are on the crystal's structure and ground state.", "Its opposed Mo moments are equal, as in an antiferromagnet, and it counts as ferrimagnetic only because no symmetry relates their sites.", "The gap in r²SCAN+U+rVV10 may be too narrow, but a U on Mo or W can also open a gap in a crystal that is really a metal."]}, "run_times": {"this_property": ["Drawing of randomly displaced supercells: 3 s on 4 vCPUs (AMD EPYC).", "r²SCAN+U+rVV10 single point, 74 runs (spin-polarised): from 38 s (96 atoms, 4 k-points) to 4.4 min (120 atoms, 9 k-points) on 16 vCPUs (Intel Xeon), summing to 2.3 h.", "PBEsol+U single point, 4 runs (24 atoms, spin-polarised): from 8 s (12 k-points, light settings) to 14 s (36 k-points) on 4 vCPUs (Intel Xeon), summing to 44 s.", "PBEsol+U search for the lowest filling of the orbitals, 2 runs (24 atoms, spin-polarised, light settings): 12 s (6 k-points) and 2.2 min (9 k-points) on 4 vCPUs (Intel Xeon).", "PBEsol+U relaxation, 3 runs (24 atoms, spin-polarised): from 9 s (24 k-points, 2 steps) to 62 s (36 k-points, 18 steps) on 16 vCPUs (Intel Xeon), summing to 97 s.", "PBEsol+U single point with band energies, 2 runs (24 atoms, 90 k-points, spin-polarised): 44 s (bands at 68 k-points) and 51 s (bands at 39 k-points) on 16 vCPUs (Intel Xeon).", "PBEsol+U DFPT permittivity and Born charges with their ground state (24 atoms, 36 k-points, further k-points of its own for the field's response, spin-polarised): 48 s on 16 vCPUs (AMD EPYC).", "phono3py and FourPhonon, phonon Boltzmann transport with three-phonon scattering and randomly sampled four-phonon processes, after a fit of force constants to given forces (24 atoms, 270 three-phonon q-points): 9.7 min on 16 vCPUs (Intel Xeon).", "Together these used 41 vCPU-hours."]}}